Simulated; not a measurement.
{"formula": "Ga4GeSb2Te", "space_group": "I-42m", "property": "refractive index and optical absorption", "method": {"name": "r²SCAN+rVV10 by independent particles, moved to HSE06's gap, without excitons, local fields, phonons or spin–orbit coupling", "program": "dft", "known_error": "In our tests on 54 crystals with direct gaps over 1.2 eV, it missed the refractive index measured below the gap by 3% on average, while Abbe numbers were about a quarter too high, and absorption near the edge was often only half the measured."}, "notes": ["The remaining notes are on the crystal's structure and ground state.", "The ground state's two gaps alone don't show whether spin–orbit coupling has inverted the bands.", "Without spin–orbit coupling, a narrow gap in r²SCAN+rVV10 of a compound of Sb, Te, Hg or Tl can be too wide as well as too narrow.", "With spin–orbit coupling a gap in r²SCAN+rVV10 is usually too narrow, unless the bands are inverted, so it needn't be nearer the real one than the gap without."], "caution": "Some of these results are doubtful; see the notes after them.", "values": {"refractive_index_at_long_wavelengths": 3.63, "electronic_permittivity": 13.2, "refractive_index_at_589_nm": 4.86, "refractive_index_at_589_nm_by_polarisation": {"across c": 4.86, "along c": 4.84}, "birefringence_at_long_wavelengths": 0.013, "birefringence_at_589_nm": 0.02, "abbe_number": null, "onset_of_direct_absorption_at_1_per_μm_eV": 1.01, "onset_above_band_gap_eV": 0.1, "onset_of_direct_absorption_at_10_per_μm_eV": 2.03, "direct_absorption_at_589_nm_per_μm": 14, "efficiency_of_an_ideal_solar_cell_0.5_μm_thick_by_direct_absorption_percent": 27.0}, "structure": {"cell": {"a": 6.023, "c": 12.047}, "sites": [["Ga", "8i", 0.228, 0.228, 0.1222], ["Ge", "2a", 0, 0, 0], ["Sb", "4d", 0, 0.5, 0.25], ["Te", "2b", 0, 0, 0.5]], "relaxed_in": "r²SCAN+rVV10", "starting_structure": "a calculated one, made by putting other elements into a structure from the Materials Project or the Crystallography Open Database and relaxing it with the learned potential PET-OMat"}, "ground_state": {"method": "r²SCAN+rVV10", "program": "dft", "energy_above_hull_meV_per_atom": 5, "magnetic_order": "none"}, "notes_on_the_results": {"notes": ["Every transition is moved up by 0.36 eV, which makes the least direct gap 0.91 eV, as in HSE06. That is also its band gap.", "The transition across r²SCAN+rVV10's least direct gap, at Γ, is allowed: its Kane energy 2|p|²/m is 10 eV, as a mean over polarisations (16 across c and 0.00 along c). That is summed over the 2 transitions within about 0.03 eV of the lowest. Another strong transition lies only 0.06 eV higher, and isn't counted.", "The polarisations' onsets lie close together: their spread, from where one reaches 1 per μm to where all do, is 0.07 eV.", "Up to 8 eV, the mean ε₂, smoothed, has peaks of 15 at 2.4 eV and 23 at 4.2 eV.", "Light of 589 nm lies above the direct gap, so the index there is the real part of a complex one, which we haven't tested and which can change fast with the wavelength. The mean index doesn't rise from 656 nm to 486, where it is 4.42 and 4.13, so it has no Abbe number.", "Sunlight (AM1.5G) offers 52.1 mA/cm² above the band gap of 0.91 eV, of which a film 500 nm thick on a mirror, with no reflection at its front, absorbs 47.2. With only the radiative loss of a perfect absorber with that gap, a film's efficiency would be 27.0%.", "Spin–orbit coupling, which is left out, narrows the least direct gap by 0.22 eV, and may move the onsets by as much.", "The onsets share the error of HSE06's gap. In our tests on 27 semiconductors to which it gave under 1 eV, HSE06 missed the measured gap by 0.2 eV on average."]}, "run_times": {"this_property": ["HSE06 single point with band energies (8 atoms, 75 k-points, bands at 1 k-point): 40 s on 16 vCPUs (AMD EPYC).", "r²SCAN+rVV10 single point with independent-particle optics, 2 runs (8 atoms, 147 k-points): 33 s (1 k-point for the optics, 13 empty bands) and 6.1 min (40 empty bands) on 4 vCPUs (AMD EPYC).", "Together these used 37 vCPU-minutes."]}}